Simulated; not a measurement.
{"formula": "LaPt2", "space_group": "Fd-3m", "property": "relaxed structure and ground state", "method": {"name": "r²SCAN+D4", "program": "dft", "in_general": "The crystal is relaxed with density functional theory in a plane-wave PAW code, using r²SCAN+D4, with spin. That is r²SCAN, a meta-GGA functional, with the D4 correction for dispersion forces. DFT starts from a learned potential's guess (PET-MAD or PET-OMat) where that lies near the starting structure, and from the starting structure too where the guess goes far. A few collinear magnetic orders are tried wherever a moment survives, and the relaxation keeps the starting symmetry unless such an order lowers it. All this is at 0 K, for perfectly ordered crystals, without zero-point energy, spin–orbit coupling or a Hubbard U. D4 adds an attraction between pairs of atoms, whose strength goes by their elements, their numbers of neighbours and their estimated charges, and a term for triples. For many elements the pairs' strength can change abruptly with the number of neighbours, which put steps of up to 40 meV per atom in the energies of their measured crystals as we scaled the cells. Such steps turned up with Be, Na, Mg, K, Ca, Cr, Mn, Fe, Co, Ni, Rb, Sr, Tc, Ru, Pd, In, Sn, Cs, Ba, Eu, Re, Os, Tl and Pb, though seldom with some of them. Smaller ones, of up to about 7 meV per atom, also turned up with some of the other elements, most often Mo and W."}, "values": {"volume_Å3_per_atom": 19.77, "density_g_per_cm3": 14.81, "formation_energy_eV_per_atom": -1.153, "band_gap_eV": 0.0, "magnetic_order": "none"}, "structure": {"origin_choice": 2, "cell": {"a": 7.799}, "sites": [["La", "8a", 0.125, 0.125, 0.125], ["Pt", "16d", 0.5, 0.5, 0.5]], "relaxed_in": "r²SCAN+D4", "starting_structure": "a measured one from the Crystallography Open Database", "before_relaxation": {"space_group": "Fd-3m", "origin_choice": 2, "cell": {"a": 7.781}, "sites": [["La", "8a", 0.125, 0.125, 0.125], ["Pt", "16d", 0.5, 0.5, 0.5]]}}, "measured": ["Measured at an unlisted temperature: a = 7.781 Å (Erdmann and Keller, Journal of Solid State Chemistry 7, 40, 1973; COD 1523578). The relaxed volume is 0.7% larger."], "notes_on_the_results": {"notes": ["Relaxed LaPt₂: space group Fd-3m, 6 atoms in the primitive cell, 19.77 Å³ per atom, 14.81 g/cm³", "Neighbours: La has 12 Pt at 3.23 Å and 4 La at 3.38 Å. Pt has 6 Pt at 2.76 Å and 6 La at 3.23 Å [icosahedron].", "Formation energy: −1.153 eV per atom, from double hcp La (space group P6_3/mmc) and fcc Pt (space group Fm-3m).", "Magnetism: no moments. No lower state came from starting with parallel spins.", "Band gap (r²SCAN+D4): none, so it is a metal. The density of states at the Fermi level, averaged over about 0.1 eV, is 0.30 per eV per atom."]}, "run_times": {"this_calculation": ["r²SCAN+D4 single point, 5 runs (6 atoms): from 3 s (7×7×7 k-mesh, light settings) to 5 s (7×7×7 k-mesh, spin-polarised, light settings) on 4 vCPUs (AMD EPYC), summing to 21 s.", "r²SCAN+D4 relaxation (6 atoms, 7×7×7 k-mesh, 5 steps): 6 s on 4 vCPUs (AMD EPYC).", "r²SCAN+D4 single point with band energies, 4 runs (6 atoms, 7×7×7 k-mesh): from 4 s (bands at 27 k-points) to 10 s (bands at 233 k-points) on 4 vCPUs (AMD EPYC), summing to 24 s.", "Together these used 3.4 vCPU-minutes."]}}